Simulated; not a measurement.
{"formula": "C6H11N3O3", "space_group": "P2_1", "property": "relaxed structure and formation energy", "method": {"name": "r²SCAN+rVV10", "program": "dft", "known_error": "On molecular and organic crystals with hydrogen in our tests, none with a Hubbard U, it put 14 formation energies 0.1 eV per atom below their measured enthalpies, and made volumes 5% too small, on average. Its competing phases and elements may have used any of our builds. Put on one zero, their energies agreed within 0.13 meV per atom in nine of ten, but about one magnetic run in fifty ended in another state."}, "notes": ["The hull is built from a list of measured and predicted phases of these elements, in the same method. Most of those were relaxed by a learned potential and then loosely by DFT, which in a few left the potential's cell as it was.", "The formation energy leaves out zero-point energy, which matters with so much hydrogen, and in our tests those of compounds rich in N–H bonds lay 0.06 to 0.19 eV per atom below their measured enthalpies.", "The cohesive energy is relative to free atoms, and not to free molecules.", "An organic compound can lie far above the hull and still keep, since its bonds change only over high barriers.", "The groups are judged by their atoms' distances, and leave out bonds to metals.", "A label such as C1 counts that element's sites, in the structure's order.", "The formation energy is relative to graphite, H₂ molecules, O₂ molecules and N₂ molecules.", "Our list of phases has no other structure of this formula, so none was compared.", "In a crystal of molecules, the gap in r²SCAN+rVV10 was typically 35 to 45% narrower than by G₀W₀ in our tests."], "structure": {"cell": {"a": 4.702, "b": 10.536, "c": 8.358, "beta": 99.34}, "sites": [["C", "2a", 0.0184, 0, 0.3872], ["C", "2a", 0.1157, 0.009, 0.2222], ["C", "2a", 0.2446, 0.0986, 0.7468], ["C", "2a", 0.3353, 0.8485, 0.5485], ["C", "2a", 0.3758, 0.2079, 0.8465], ["C", "2a", 0.4477, 0.3238, 0.303], ["H", "2a", 0.0475, 0.5303, 1.0178], ["H", "2a", 0.0738, 0.5908, 0.5841], ["H", "2a", 0.15, 0.4282, 0.617], ["H", "2a", 0.3044, 0.5173, 0.8846], ["H", "2a", 0.2465, 0.3747, 0.3068], ["H", "2a", 0.21, 0.2803, 0.8463], ["H", "2a", 0.4117, 0.2221, 0.2921], ["H", "2a", 0.4386, 0.7486, 0.1975], ["H", "2a", 0.4367, 0.1757, 0.9715], ["H", "2a", 0.4674, 0.6212, 0.4161], ["H", "2a", 0.5296, 0.358, 0.1956], ["O", "2a", 0.0386, 0.0375, 0.78], ["O", "2a", 0.2258, 0.7634, 0.4566], ["O", "2a", 0.3748, 0.0088, 0.2114], ["N", "2a", 0.0961, 0.5202, 0.9034], ["N", "2a", 0.2542, 0.9708, 0.5159], ["N", "2a", 0.3696, 0.0679, 0.6169]], "relaxed_in": "r²SCAN+rVV10", "before_relaxation": {"source": "a measured one from the Crystallography Open Database", "space_group": "P2_1", "cell": {"a": 4.778, "b": 10.846, "c": 8.48, "beta": 97.83}, "sites": [["C", "2a", 0.0357, 0, 0.4032], ["C", "2a", 0.14, 0.0131, 0.2417], ["C", "2a", 0.263, 0.1041, 0.7532], ["C", "2a", 0.349, 0.8557, 0.5624], ["C", "2a", 0.3987, 0.2121, 0.8431], ["C", "2a", 0.4313, 0.3339, 0.2976], ["H", "2a", 0.0221, 0.535, 0.9739], ["H", "2a", 0.0565, 0.5759, 0.5721], ["H", "2a", 0.1029, 0.4343, 0.6024], ["H", "2a", 0.2371, 0.5246, 0.8629], ["H", "2a", 0.2612, 0.3767, 0.3128], ["H", "2a", 0.2724, 0.2813, 0.8306], ["H", "2a", 0.3933, 0.2472, 0.2869], ["H", "2a", 0.4293, 0.7328, 0.1974], ["H", "2a", 0.4401, 0.1914, 0.954], ["H", "2a", 0.4754, 0.6093, 0.402], ["H", "2a", 0.4982, 0.3639, 0.2029], ["O", "2a", 0.0669, 0.0466, 0.796], ["O", "2a", 0.2423, 0.7714, 0.4763], ["O", "2a", 0.3914, 0.0135, 0.2301], ["N", "2a", 0.0633, 0.5257, 0.879], ["N", "2a", 0.2637, 0.9732, 0.5295], ["N", "2a", 0.3798, 0.0706, 0.6228]]}}, "values": {"formation_energy_eV_per_atom": -0.391, "energy_above_hull_meV_per_atom": 164, "cohesive_energy_eV_per_atom": 4.52, "band_gap_eV": 4.97, "gap_is_direct": false, "least_direct_gap_eV": 5.2, "density_g_per_cm3": 1.41, "volume_Å3_per_atom": 8.88, "magnetic_order": "none", "covalent_groups_of_non_metals_per_formula_unit": {"C6H11N3O3": 1}, "dimensions_of_bonding": 0, "is_polar": true, "nearest_neighbours_Å": {"H–N": 1.02, "C–H": 1.09, "C–O": 1.23, "C–N": 1.33}, "neighbours": {"C1": "2 H at 1.09 Å (108° apart), 1 N at 1.45 Å and 1 C at 1.52 Å (N–C–C 112°)", "C2, C3 and C4": "1 O at 1.23 to 1.24 Å, 1 N at 1.33 to 1.36 Å and 1 C at 1.49 to 1.52 Å", "C5 and C6": "3 H at 1.09 Å and 1 C at 1.49 to 1.50 Å", "H1, H4 and H10": "1 N at 1.02 Å, facing 1 O at 1.80 to 1.94 Å (N–H···O 163 to 177°)", "H2, H3, H5, H6, H7, H8, H9 and H11": "1 C at 1.09 Å", "O1, O2 and O3": "1 C at 1.23 to 1.24 Å", "N1": "2 H at 1.02 Å (121° apart) and 1 C at 1.33 Å", "N2": "2 C at 1.36 and 1.45 Å and 1 N at 1.38 Å", "N3": "1 H at 1.02 Å, 1 C at 1.36 Å and 1 N at 1.38 Å (C–N–N 119°)"}, "lowest_mixture_of_other_formulas": [{"formula": "NH4CH2O2N", "space_group": "Ibam", "share_of_atoms": 0.478, "formation_energy_eV_per_atom": -0.731, "structure_is_from": "the Materials Project"}, {"formula": "NH3·H2O", "space_group": "Pbca", "share_of_atoms": 0.304, "formation_energy_eV_per_atom": -0.675}, {"formula": "C", "share_of_atoms": 0.217}], "energy_above_that_mixture_meV_per_atom": 164}, "measured": ["Measured at an unlisted temperature: a = 4.778 Å, b = 10.846 Å, c = 8.480 Å and β = 97.83° (Chem.Commun., 2011; COD 7106863). The relaxed volume is 6.2% smaller. In the measured cell, the relaxed fractional coordinates put every atom but H within 0.25 Å of its measured place, and every H within 0.38 Å. A measured place of H is often rough, above all where it was found with X-rays, which hardly see H and put it too near the atom that it is bonded to.", "Measured: volume 9.46 Å³/atom (296 K, diffraction)."], "notes_on_the_results": {"notes": ["DFT reaches this structure both by itself and after a learned potential has taken the relaxation's first steps. No distortion of lower symmetry was looked for, except any that an order of spins or orbitals brings, so the crystal may be unstable against one.", "Its volume ends 6% smaller than in the measured structure from which it began. The calculation leaves out thermal and zero-point expansion.", "The strongest bonds, judged by their lengths, form separate C₆H₁₁O₃N₃ groups, and the shortest contact between those is H–O at 1.80 Å. Between atoms other than H it is O–N at 2.81 Å.", "The relaxed crystal is itself among the listed phases, and the Materials Project or the COD lists a sample in its space group.", "No moments survive from a start with parallel spins.", "The band gap is indirect, from the zone-boundary point k = (0.5, 0, 0) to Γ. The least direct gap lies at a point near k = (0.49, 0, −0.22). Here k is in the reciprocal axes of the conventional cell."]}, "run_times": {"relaxation_and_ground_state": ["The learned potential PET-MAD, first guess at the structure, which DFT may not use (46 atoms): 39 s on 4 vCPUs (AMD EPYC).", "r²SCAN+rVV10 single point, 2 runs (46 atoms, 36 k-points, spin-polarised): 15 to 20 s each on 16 vCPUs (AMD EPYC).", "r²SCAN+rVV10 relaxation, 3 runs (46 atoms): from 22 s (20 k-points, 12 steps) to 50 s (36 k-points, 16 steps) on 16 vCPUs (AMD EPYC), summing to 98 s.", "r²SCAN+rVV10 single point with band energies, 3 runs (46 atoms, 36 k-points): from 10 s (bands at 10 k-points) to 29 s (bands at 87 k-points) on 16 vCPUs (AMD EPYC), summing to 54 s.", "Together these used 52 vCPU-minutes."]}}